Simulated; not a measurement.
{"formula": "Hg2(HF2)F3", "space_group": "Cmcm", "property": "electric field gradients and quadrupole couplings", "method": {"name": "r²SCAN", "program": "dft", "known_error": "These runs use's own PAW data, which differ from the ground state's."}, "notes": ["The gradients are for atoms at rest. Vzz is the tensor's principal value of largest size. A coupling is the size of eQVzz/h, for the isotope's tabulated quadrupole moment Q (Stone, IAEA, INDC(NDS)-0833, 2021). A site's number counts its element's sites in the structure's order.", "Spin–orbit coupling is left out, which can move the gradients at and beside Hg. In our tests it moved some heavy elements' by next to nothing, and Bi's in Bi₂Se₃ by over half.", "We haven't compared a gradient at Hg with measurement, so the known error doesn't cover it.", "Our tests had no ²H.", "The remaining notes are on the crystal's structure and ground state.", "The gap of a halide in r²SCAN is typically 25 to 35% too narrow, by our tests.", "With spin–orbit coupling a gap in r²SCAN is usually too narrow, so it needn't be nearer the real one than the gap without."], "structure": {"cell": {"a": 4.367, "b": 13.132, "c": 9.999}, "sites": [["Hg", "8f", 0, 0.1444, 0.0408], ["H", "4c", 0, 0.9668, 0.25], ["F", "4c", 0, 0.1909, 0.25], ["F", "8f", 0, 0.0293, 0.6363], ["F", "8f", 0, 0.3256, 0.5026]], "relaxed_in": "r²SCAN", "starting_structure": "a calculated one from the Alexandria database"}, "values": {"sites": {"Hg": {"Vzz_1e21_V_per_m2": 14.0, "asymmetry": 0.12, "Vzz_axis": "at 79° to its shortest bond (to F)", "isotope": "201Hg", "quadrupole_coupling_size_MHz": 131, "highest_NQR_line_MHz": 65.6}, "H": {"Vzz_1e21_V_per_m2": 0.77, "asymmetry": 0.18, "isotope": "2H", "quadrupole_coupling_size_MHz": 0.054, "highest_NQR_line_MHz": 0.043}, "F1": {"Vzz_1e21_V_per_m2": 15.2, "asymmetry": 0.18}, "F2": {"Vzz_1e21_V_per_m2": 11.8, "asymmetry": 0.77}, "F3": {"Vzz_1e21_V_per_m2": 10.9, "asymmetry": 0.79}}}, "ground_state": {"method": "r²SCAN", "program": "dft", "energy_above_hull_meV_per_atom": 101, "magnetic_order": "none"}, "notes_on_the_results": {"notes": ["Among the atoms of Hg, Vzz lies along 2 different directions."]}, "run_times": {"this_property": ["r²SCAN single point with electric field gradients (16 atoms, 144 k-points): 23 s on 4 vCPUs (Intel Xeon)."]}}